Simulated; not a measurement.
{"formula": "KHg2InS4", "space_group": "I222", "property": "band gap under pressure", "method": {"name": "r²SCAN+rVV10, from cells of slightly less and more volume with the shape and atoms relaxed, at 0 K", "program": "dft", "known_error": "In our tests of r²SCAN on nine mostly stiff crystals without moments, the gap's dE/d ln V was on average 1.0 eV from the measured one and its dE/dP 7 meV per GPa, though a soft crystal's error per GPa can be many times that."}, "notes": ["The slopes leave out spin–orbit coupling, which can change them.", "The remaining notes are on the crystal's structure and ground state.", "The gap in r²SCAN+rVV10 is typically 20 to 30% too narrow, by our tests."], "caution": "Some of these results are doubtful; see the notes after them.", "structure": {"cell": {"a": 6.696, "b": 7.714, "c": 8.283}, "sites": [["K", "2a", 0, 0, 0], ["Hg", "4j", 0, 0.5, 0.1877], ["In", "2c", 0, 0, 0.5], ["S", "8k", 0.218, 0.1834, 0.3281]], "relaxed_in": "r²SCAN+rVV10", "starting_structure": "a calculated one from the Alexandria database"}, "values": {"gap_slope_with_pressure_meV_per_GPa": null, "gap_slope_with_log_volume_eV": null, "least_direct_gap_slope_with_log_volume_eV": null, "hydrostatic_bulk_modulus_GPa": 23.0}, "ground_state": {"method": "r²SCAN+rVV10", "program": "dft", "energy_above_hull_meV_per_atom": 15, "band_gap_eV": 1.95, "band_gap_with_spin_orbit_eV": 1.93, "magnetic_order": "none"}, "notes_on_the_results": {"notes": ["With 2% less and more volume (steps of 0.02 in ln V), and the shape and atoms relaxed, the pressure changes by +0.48 and −0.43 GPa, which is a bulk modulus of 23.0 GPa. Each 1% of volume changes a by 0.04%, b by 0.32% and c by 0.64%.", "The r²SCAN+rVV10 gap changes by −72 meV when squeezed and by +43 meV when stretched. Those make no single slope. The squeezed side alone gives a dE/d ln V of 3.58 eV and the stretched side 2.14, and neither counts as a result.", "The least direct gap changes by −56 meV when squeezed and by +22 meV when stretched. Those make no single slope. The squeezed side alone gives a dE/d ln V of 2.81 eV and the stretched side 1.08, and neither counts as a result."]}, "run_times": {"this_property": ["r²SCAN+rVV10 relaxation in a fixed cell, 6 runs (8 atoms, 192 k-points): from 8 s (1 step) to 27 s (5 steps) on 16 vCPUs (Intel Xeon), summing to 1.7 min.", "r²SCAN+rVV10 single point with band energies, 3 runs (8 atoms, 45 k-points, bands at 37 k-points): 14 to 27 s each on 4 vCPUs (Intel Xeon), summing to 55 s.", "Together these used 30 vCPU-minutes."]}}